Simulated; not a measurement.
{"material": "PbTiO₃/KTa₀.₅Nb₀.₅O₃ on PbTiO₃(001)", "family": "junctions of perovskite oxides", "design": {"substrate": "PbTiO3", "face": "001", "first": "PbTiO3", "second": "KTa0.5Nb0.5O3"}, "junction": "PbTiO₃/KTa₀.₅Nb₀.₅O₃ on PbTiO₃(001)", "structure": "perovskite", "substrate": "PbTiO₃", "face": "(001)", "method": {"program": "dft", "version": "0.2.0 for most permittivities and relaxations of superlattices", "settings": "PAW at 520 eV. Each layer is relaxed in r²SCAN as a strained bulk crystal. Its band edges are those of a dielectric-dependent hybrid, which is PBE0 with its share of exact exchange set once to the inverse of the layer's electronic permittivity in r²SCAN. r²SCAN adds the shifts from a finer k-mesh and from spin–orbit coupling. The potentials at the atoms of an r²SCAN superlattice line up the two layers, whose middles are held while the interfaces relax, and the barriers are the mean of its two interfaces'."}, "check_against_measurements": {"summary": "The barrier for holes was compared with five measured junctions (Schafranek et al., 2011; Treske et al., 2015; Baniecki et al., 2017; Kim et al., 2019; Hoffmann et al., 2026), which are too few for a verdict. Two of the five are photoemission values that their authors think 0.3 and 0.4 eV too small, and two more junctions were left out since laboratories disagree. Its mean error was 0.58 eV in a value, more than the measured values' mean size of 0.34 eV, and 0.43 eV in a change between two junctions, which beats predicting no change (0.73 eV) only through one of the five. Two barriers calculated as 1.1 eV were measured as 0.16 and 0.30 eV, and one calculated as −0.54 eV as 0.15 eV. HSE06, which hadn't been chosen beforehand, did better on the same five, with 0.37 eV in a value and 0.16 eV in a change. The barrier for electrons did worse than predicting no change, with a mean error of 1.2 eV on six junctions, whose values were derived from valence offsets and gaps, or from tunnelling fits that their authors call underestimates (Kim et al., 2017 and 2019; Cho et al., 2021). Alloys and the gaps are unchecked.", "properties": {"barrier for holes": {"bar": "missed, with too few cases, an error in a change of 0.43 eV, against a bar of 0.35 and 0.73 for predicting no change, and an error in a value of 0.58 eV, against a bar of 0.17", "least_change_taken_as_resolved": "0.75 eV"}}, "failed": {"barrier for electrons": "an error in a change of 0.83 eV, against a bar of 0.13 and 0.27 for predicting no change"}}, "warnings": "An alloy is one small ordered cell, the interfaces are undoped, and the atoms don't vibrate. Whether a layer could be grown, or would relax its strain, separate or take another structure, is untested. Each bulk layer keeps a centre of inversion, so a ferroelectric is calculated unpolarised. The superlattice's free planes can polarise. In five junctions with a titanate, barring their moves in the plane changed the r²SCAN line-up by up to 0.05 eV. Relaxed in the DFT code's r²SCAN, eleven alloys' lattice constants lay from 0.1% below to 0.8% above the interpolated ones, so an alloy's strains can be out by that much. Two B cations in equal amounts are in rock-salt order, whose gap may be far from a random alloy's. The layers share an AO plane at one interface and a BO₂ plane at the other, and the barriers are the mean of the two. Those planes leave no charge even where the cations' valences differ, so any electron gas is left out.", "definitions": "The barrier for electrons is the second layer's conduction edge less the first's, and that for holes is the first's valence edge less the second's. Of the four methods, the last is the result, and the only one that the check against measurements speaks of. The substrate only sets the lattice in the plane. Strain is positive under tension, against a lattice that in an alloy is interpolated linearly between calculated ones.", "barriers_from_the_first_layer_into_the_second_eV": {"r²SCAN": {"electrons": -0.249, "holes": 0.663}, "HSE06": {"electrons": -0.445, "holes": 0.97}, "dielectric-dependent hybrid": {"electrons": -0.207, "holes": 1.14}, "that hybrid with spin–orbit coupling": {"electrons": -0.249, "holes": 1.132}}, "calculated_alignment": "staggered (type II)", "layers": [{"material": "PbTiO₃", "is_an_ordered_model_of_an_alloy": false, "strains_along_the_cell_vectors_in_the_plane_percent": [0.0, 0.0], "principal_strains_in_the_plane_percent": [-0.0, -0.0], "strain_along_the_growth_percent": -0.04, "mean_bonds_A": {"Ti–O": 1.969}, "mean_B_O_B_angles_degrees": {"in the plane": 175.1, "across the plane": 173.2}, "electronic_permittivity_r2scan": 7.59, "share_of_exact_exchange": 0.132, "orbitals_of_the_edges_r2scan": {"valence": {"O 2p": 0.735, "Pb 6s": 0.264}, "conduction": {"Ti 3d": 0.999}}, "gap_eV": {"r²SCAN": 1.869, "HSE06": 2.681, "dielectric-dependent hybrid": 2.5, "that hybrid with spin–orbit coupling": 2.467}, "structure_before_relaxing_A": {"symbols": ["O", "O", "O", "O", "O", "O", "O", "O", "O", "O", "O", "O", "Ti", "Ti", "Ti", "Ti", "Pb", "Pb", "Pb", "Pb"], "cell": [[5.564, 0.0, 0.0], [0.0, 5.564, 0.0], [0.0, 0.0, 7.869]], "positions": [[1.2519, 1.5301, -0.196717], [4.0339, 1.2519, 0.196717], [1.5301, 4.3121, -0.196717], [4.3121, 4.0339, 0.196717], [0.278211, 0.0, 1.96725], [2.503789, 2.782, 1.96725], [1.2519, 1.5301, 4.131217], [4.0339, 1.2519, 3.737783], [1.5301, 4.3121, 4.131217], [4.3121, 4.0339, 3.737783], [-0.278211, 0.0, 5.90175], [3.060211, 2.782, 5.90175], [0.0, 0.0, 0.0], [2.782, 2.782, 0.0], [0.0, 0.0, 3.9345], [2.782, 2.782, 3.9345], [2.782, 0.0, 1.96725], [0.0, 2.782, 1.96725], [2.782, 0.0, 5.90175], [0.0, 2.782, 5.90175]]}, "structure_after_relaxing_A": {"symbols": ["O", "O", "O", "O", "O", "O", "O", "O", "O", "O", "O", "O", "Ti", "Ti", "Ti", "Ti", "Pb", "Pb", "Pb", "Pb"], "cell": [[5.564, 0.0, 0.0], [0.0, 5.564, 0.0], [0.0, 0.0, 7.865504]], "positions": [[1.386644, 1.395378, 7.780727], [4.168644, 1.386622, 0.084777], [1.395356, 4.177378, 7.780727], [4.177356, 4.168622, 0.084777], [0.11745, 0.000307, 1.966376], [2.66455, 2.782307, 1.966376], [1.386644, 1.395378, 4.017528], [4.168644, 1.386622, 3.847975], [1.395356, 4.177378, 4.017528], [4.177356, 4.168622, 3.847975], [5.44655, -0.000307, 5.899128], [2.89945, 2.781693, 5.899128], [-0.0, 0.0, 0.0], [2.782, 2.782, 0.0], [-0.0, 0.0, 3.932752], [2.782, 2.782, 3.932752], [2.786169, -0.000458, 1.966376], [-0.004169, 2.781542, 1.966376], [2.777831, 0.000458, 5.899128], [0.004169, 2.782458, 5.899128]]}}, {"material": "KTa₀.₅Nb₀.₅O₃", "is_an_ordered_model_of_an_alloy": true, "strains_along_the_cell_vectors_in_the_plane_percent": [-1.47, -1.47], "principal_strains_in_the_plane_percent": [-1.47, -1.47], "strain_along_the_growth_percent": 0.57, "mean_bonds_A": {"Ta–O": 1.98, "Nb–O": 1.982}, "mean_B_O_B_angles_degrees": {"in the plane": 180.0, "across the plane": 180.0}, "electronic_permittivity_r2scan": 5.25, "share_of_exact_exchange": 0.19, "orbitals_of_the_edges_r2scan": {"valence": {"O 2p": 1.0}, "conduction": {"Ta 5d": 0.427, "Nb 4d": 0.569}}, "gap_eV": {"r²SCAN": 2.283, "HSE06": 3.206, "dielectric-dependent hybrid": 3.433, "that hybrid with spin–orbit coupling": 3.35}, "structure_before_relaxing_A": {"symbols": ["O", "O", "O", "O", "O", "O", "O", "O", "O", "O", "O", "O", "Ta", "Nb", "Nb", "Ta", "K", "K", "K", "K"], "cell": [[5.564, 0.0, 0.0], [0.0, 5.564, 0.0], [0.0, 0.0, 8.057266]], "positions": [[1.2519, 1.5301, -0.201433], [4.0339, 1.2519, 0.201433], [1.5301, 4.3121, -0.201433], [4.3121, 4.0339, 0.201433], [0.278198, 0.0, 2.014317], [2.503802, 2.782, 2.014317], [1.2519, 1.5301, 4.230066], [4.0339, 1.2519, 3.8272], [1.5301, 4.3121, 4.230066], [4.3121, 4.0339, 3.8272], [-0.278198, 0.0, 6.04295], [3.060198, 2.782, 6.04295], [0.0, 0.0, 0.0], [2.782, 2.782, 0.0], [0.0, 0.0, 4.028633], [2.782, 2.782, 4.028633], [2.782, 0.0, 2.014317], [0.0, 2.782, 2.014317], [2.782, 0.0, 6.04295], [0.0, 2.782, 6.04295]]}, "structure_after_relaxing_A": {"symbols": ["O", "O", "O", "O", "O", "O", "O", "O", "O", "O", "O", "O", "Ta", "Nb", "Nb", "Ta", "K", "K", "K", "K"], "cell": [[5.564, 0.0, 0.0], [0.0, 5.564, 0.0], [-2.3e-05, 0.0, 8.03171]], "positions": [[1.391178, 1.391564, 8.031616], [4.172382, 1.391149, 9.3e-05], [1.391595, 4.172851, 8.031617], [4.172799, 4.172436, 9.4e-05], [-1.2e-05, -0.000118, 2.003534], [2.782001, 2.781882, 2.012321], [1.390371, 1.390851, 4.015947], [4.17319, 1.390436, 4.015761], [1.390787, 4.173564, 4.015949], [4.173606, 4.173149, 4.015762], [5.563989, 0.000118, 6.028176], [2.781976, 2.782118, 6.019389], [0.0, 0.0, -0.0], [2.782, 2.782, -0.0], [-1.2e-05, 0.0, 4.015855], [2.781988, 2.782, 4.015855], [2.781892, -6.1e-05, 2.007977], [9.6e-05, 2.781939, 2.007878], [2.782085, 6.1e-05, 6.023733], [-0.000119, 2.782061, 6.023831]]}}], "superlattice": {"thicknesses_A": {"KTa₀.₅Nb₀.₅O₃": 22.1, "PbTiO₃": 25.6}, "atoms_held": [1, 3, 6, 8, 11, 14, 17, 20, 23, 26, 29, 31, 34, 36, 39, 42, 45, 48, 51, 53, 56, 59, 63, 66, 70, 73, 76, 79, 82, 85, 89, 92, 95, 98, 102, 105, 108, 111, 115, 118], "structure_before_relaxing_A": {"symbols": ["O", "O", "O", "O", "O", "O", "O", "O", "O", "O", "O", "O", "O", "O", "O", "O", "O", "O", "O", "O", "O", "O", "O", "O", "O", "O", "O", "O", "O", "O", "O", "O", "O", "Ta", "Ta", "Ta", "Nb", "Nb", "Nb", "Nb", "Nb", "Ta", "Ta", "Ta", "K", "K", "K", "K", "K", "K", "K", "K", "K", "K", "K", "O", "O", "O", "O", "O", "O", "O", "O", "O", "O", "O", "O", "O", "O", "O", "O", "O", "O", "O", "O", "O", "O", "O", "O", "O", "O", "O", "O", "O", "O", "O", "O", "O", "O", "O", "O", "O", "O", "O", "Ti", "Ti", "Ti", "Ti", "Ti", "Ti", "Ti", "Ti", "Ti", "Ti", "Ti", "Ti", "Ti", "Pb", "Pb", "Pb", "Pb", "Pb", "Pb", "Pb", "Pb", "Pb", "Pb", "Pb", "Pb", "Pb"], "cell": [[5.564, 0.0, 0.0], [0.0, 5.564, 0.0], [-6.3e-05, 0.0, 47.65009]], "positions": [[1.391138, 1.391564, 47.649997], [1.391178, 1.391564, 8.031616], [1.391155, 1.391564, 16.063326], [4.172359, 1.391149, 8.031803], [4.172336, 1.391149, 16.063513], [1.391555, 4.172851, 47.649998], [1.391595, 4.172851, 8.031617], [1.391572, 4.172851, 16.063327], [4.172776, 4.172436, 8.031804], [4.172753, 4.172436, 16.063514], [5.563988, 5.563882, 2.003534], [5.563965, 5.563882, 10.035244], [5.563942, 5.563882, 18.066954], [2.782001, 2.781882, 2.012321], [2.781978, 2.781882, 10.044031], [2.781955, 2.781882, 18.075741], [1.390371, 1.390851, 4.015947], [1.390348, 1.390851, 12.047657], [1.390325, 1.390851, 20.079367], [4.17319, 1.390436, 4.015761], [4.173167, 1.390436, 12.047471], [4.173144, 1.390436, 20.079181], [1.390787, 4.173564, 4.015949], [1.390764, 4.173564, 12.047659], [1.390741, 4.173564, 20.079369], [4.173606, 4.173149, 4.015762], [4.173583, 4.173149, 12.047472], [4.17356, 4.173149, 20.079182], [5.563989, 0.000118, 6.028176], [5.563966, 0.000118, 14.059886], [2.781976, 2.782118, 6.019389], [2.781953, 2.782118, 14.051099], [2.78193, 2.782118, 22.082809], [0.0, 0.0, 0.0], [5.563977, 0.0, 8.03171], [5.563954, 0.0, 16.06342], [2.781977, 2.782, 8.03171], [2.781954, 2.782, 16.06342], [5.563988, 0.0, 4.015855], [5.563965, 0.0, 12.047565], [5.563942, 0.0, 20.079275], [2.781988, 2.782, 4.015855], [2.781965, 2.782, 12.047565], [2.781942, 2.782, 20.079275], [2.781892, 5.563939, 2.007977], [2.781869, 5.563939, 10.039687], [2.781846, 5.563939, 18.071397], [9.6e-05, 2.781939, 2.007878], [7.3e-05, 2.781939, 10.039588], [5e-05, 2.781939, 18.071298], [2.782085, 6.1e-05, 6.023733], [2.782062, 6.1e-05, 14.055443], [5.563881, 2.782061, 6.023831], [5.563858, 2.782061, 14.055541], [5.563835, 2.782061, 22.087251], [1.386581, 1.395378, 23.968802], [1.386581, 1.395378, 31.834306], [1.386581, 1.395378, 39.69981], [4.168581, 1.386622, 24.138356], [4.168581, 1.386622, 32.00386], [4.168581, 1.386622, 39.869364], [4.168644, 1.386622, 0.084777], [1.395293, 4.177378, 23.968802], [1.395293, 4.177378, 31.834306], [1.395293, 4.177378, 39.69981], [4.177293, 4.168622, 24.138356], [4.177293, 4.168622, 32.00386], [4.177293, 4.168622, 39.869364], [4.177356, 4.168622, 0.084777], [0.117387, 0.000307, 26.019955], [0.117387, 0.000307, 33.885459], [0.117387, 0.000307, 41.750963], [2.664487, 2.782307, 26.019955], [2.664487, 2.782307, 33.885459], [2.664487, 2.782307, 41.750963], [1.386581, 1.395378, 28.071107], [1.386581, 1.395378, 35.936611], [1.386581, 1.395378, 43.802115], [4.168581, 1.386622, 27.901554], [4.168581, 1.386622, 35.767058], [4.168581, 1.386622, 43.632562], [1.395293, 4.177378, 28.071107], [1.395293, 4.177378, 35.936611], [1.395293, 4.177378, 43.802115], [4.177293, 4.168622, 27.901554], [4.177293, 4.168622, 35.767058], [4.177293, 4.168622, 43.632562], [5.446487, 5.563693, 22.087203], [5.446487, 5.563693, 29.952707], [5.446487, 5.563693, 37.818211], [5.446487, 5.563693, 45.683715], [2.899387, 2.781693, 29.952707], [2.899387, 2.781693, 37.818211], [2.899387, 2.781693, 45.683715], [5.563937, 0.0, 24.053579], [5.563937, 0.0, 31.919083], [5.563937, 0.0, 39.784587], [2.781937, 2.782, 24.053579], [2.781937, 2.782, 31.919083], [2.781937, 2.782, 39.784587], [2.782, 2.782, 0.0], [5.563937, 0.0, 27.986331], [5.563937, 0.0, 35.851835], [5.563937, 0.0, 43.717339], [2.781937, 2.782, 27.986331], [2.781937, 2.782, 35.851835], [2.781937, 2.782, 43.717339], [2.786106, 5.563542, 26.019955], [2.786106, 5.563542, 33.885459], [2.786106, 5.563542, 41.750963], [5.559768, 2.781542, 26.019955], [5.559768, 2.781542, 33.885459], [5.559768, 2.781542, 41.750963], [2.777768, 0.000458, 22.087203], [2.777768, 0.000458, 29.952707], [2.777768, 0.000458, 37.818211], [2.777768, 0.000458, 45.683715], [0.004106, 2.782458, 29.952707], [0.004106, 2.782458, 37.818211], [0.004106, 2.782458, 45.683715]]}, "structure_after_relaxing_A": {"symbols": ["O", "O", "O", "O", "O", "O", "O", "O", "O", "O", "O", "O", "O", "O", "O", "O", "O", "O", "O", "O", "O", "O", "O", "O", "O", "O", "O", "O", "O", "O", "O", "O", "O", "Ta", "Ta", "Ta", "Nb", "Nb", "Nb", "Nb", "Nb", "Ta", "Ta", "Ta", "K", "K", "K", "K", "K", "K", "K", "K", "K", "K", "K", "O", "O", "O", "O", "O", "O", "O", "O", "O", "O", "O", "O", "O", "O", "O", "O", "O", "O", "O", "O", "O", "O", "O", "O", "O", "O", "O", "O", "O", "O", "O", "O", "O", "O", "O", "O", "O", "O", "O", "Ti", "Ti", "Ti", "Ti", "Ti", "Ti", "Ti", "Ti", "Ti", "Ti", "Ti", "Ti", "Ti", "Pb", "Pb", "Pb", "Pb", "Pb", "Pb", "Pb", "Pb", "Pb", "Pb", "Pb", "Pb", "Pb"], "cell": [[5.564, 0.0, 0.0], [0.0, 5.564, 0.0], [-6.3e-05, 0.0, 47.65009]], "positions": [[1.402605, 1.397666, 47.601263], [1.391178, 1.391564, 8.031616], [1.391765, 1.392798, 16.059426], [4.172359, 1.391149, 8.031803], [4.172851, 1.393007, 16.062646], [1.395983, 4.164301, 47.601237], [1.391595, 4.172851, 8.031617], [1.39227, 4.173083, 16.059659], [4.172776, 4.172436, 8.031804], [4.172286, 4.172891, 16.062887], [5.577758, 5.565528, 2.015972], [5.563965, 5.563882, 10.035244], [5.569303, 5.564319, 18.061087], [2.769301, 2.783765, 2.013714], [2.781978, 2.781882, 10.044031], [2.776602, 2.782072, 18.07311], [1.389284, 1.390747, 4.02314], [1.390348, 1.390851, 12.047657], [1.395843, 1.386889, 20.085663], [4.174513, 1.390369, 4.014023], [4.173167, 1.390436, 12.047471], [4.169425, 1.387085, 20.06762], [1.389626, 4.175977, 4.023336], [1.390764, 4.173564, 12.047659], [1.395772, 4.176948, 20.085581], [4.174908, 4.175676, 4.01418], [4.173583, 4.173149, 12.047472], [4.169738, 4.176151, 20.067586], [5.561948, 0.000691, 6.029333], [5.563966, 0.000118, 14.059886], [2.784167, 2.782591, 6.019276], [2.781953, 2.782118, 14.051099], [2.801185, 2.781506, 22.066056], [-0.003126, 0.003039, 0.057532], [5.563977, 0.0, 8.03171], [5.564087, -0.001763, 16.067844], [2.781977, 2.782, 8.03171], [2.781309, 2.780335, 16.061351], [5.565155, 0.001332, 4.042747], [5.563965, 0.0, 12.047565], [5.56463, 0.00126, 20.087744], [2.781611, 2.783358, 4.004711], [2.781965, 2.782, 12.047565], [2.785132, 2.783459, 20.075797], [2.78225, 5.56605, 1.996947], [2.781869, 5.563939, 10.039687], [2.782497, 5.563955, 18.066033], [0.000432, 2.783942, 1.99698], [7.3e-05, 2.781939, 10.039588], [0.000474, 2.781911, 18.067208], [2.782336, 0.000671, 6.026353], [2.782062, 6.1e-05, 14.055443], [5.563876, 2.782654, 6.026345], [5.563858, 2.782061, 14.055541], [5.564569, 2.782247, 22.133264], [1.416162, 1.366581, 24.039905], [1.386581, 1.395378, 31.834306], [1.422449, 1.355116, 39.708153], [4.15529, 1.370241, 24.097697], [4.168581, 1.386622, 32.00386], [4.209639, 1.423609, 39.855306], [4.168366, 1.405768, -0.003285], [1.415366, 4.195514, 24.039759], [1.395293, 4.177378, 31.834306], [1.354063, 4.14191, 39.708302], [4.154573, 4.193284, 24.097527], [4.177293, 4.168622, 32.00386], [4.140722, 4.210632, 39.855326], [4.161237, 4.169946, -0.003313], [0.06171, 0.000854, 26.022409], [0.117387, 0.000307, 33.885459], [0.089122, 0.001571, 41.748678], [2.716654, 2.782772, 26.023003], [2.664487, 2.782307, 33.885459], [2.691394, 2.783042, 41.737896], [1.391389, 1.391573, 28.050832], [1.386581, 1.395378, 35.936611], [1.352978, 1.428488, 43.761631], [4.17865, 1.396942, 27.929206], [4.168581, 1.386622, 35.767058], [4.140349, 1.353722, 43.661464], [1.387458, 4.171172, 28.051068], [1.395293, 4.177378, 35.936611], [1.429011, 4.215537, 43.761349], [4.17467, 4.1735, 27.929585], [4.177293, 4.168622, 35.767058], [4.214732, 4.139805, 43.66128], [5.540681, 5.564346, 22.063893], [5.462248, 5.564548, 29.954141], [5.446487, 5.563693, 37.818211], [5.513973, 5.565673, 45.679045], [2.883282, 2.782375, 29.954188], [2.899387, 2.781693, 37.818211], [2.838407, 2.783489, 45.668413], [5.57156, 0.001247, 24.072613], [5.563937, 0.0, 31.919083], [5.561918, 0.000602, 39.767358], [2.776448, 2.783658, 24.059767], [2.781937, 2.782, 31.919083], [2.787711, 2.782641, 39.802948], [2.787408, 2.785321, 0.092682], [5.55941, -0.002678, 27.995785], [5.563937, 0.0, 35.851835], [5.565398, 0.003191, 43.680107], [2.788383, 2.779496, 27.989903], [2.781937, 2.782, 35.851835], [2.776365, 2.785474, 43.759609], [2.78494, 5.563227, 26.031941], [2.786106, 5.563542, 33.885459], [2.784515, 5.565972, 41.741692], [5.56332, 2.78061, 26.015694], [5.559768, 2.781542, 33.885459], [5.570534, 2.783733, 41.741441], [2.787961, 0.001286, 22.290818], [2.77404, -0.000431, 29.959739], [2.777768, 0.000458, 37.818211], [2.77755, 0.005375, 45.652371], [0.006895, 2.781497, 29.950447], [0.004106, 2.782458, 37.818211], [-0.009039, 2.786595, 45.652272]]}}, "run_times": ["r²SCAN relaxation of a strained layer in the DFT code, 4 runs (20 atoms): 23 to 34 s each on 16 vCPUs (AMD EPYC).", "r²SCAN bands and permittivity of a strained layer in the DFT code, 2 runs (20 atoms): 87 to 102 s each on 16 vCPUs (AMD EPYC, Intel Xeon).", "r²SCAN, HSE06, dielectric-dependent hybrid and spin–orbit levels of a strained layer in the DFT code, 2 runs (20 atoms): 98 to 115 s each on 16 vCPUs (AMD EPYC).", "r²SCAN relaxation of the superlattice (120 atoms): 282 s on 16 vCPUs (AMD EPYC)."]}